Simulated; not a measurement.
{"formula": "Pt2IrS6", "space_group": "C2/m", "property": "plasma frequency and Fermi velocity", "method": {"name": "r²SCAN+rVV10", "program": "The DFT code and BoltzTraP2 26.3.1", "known_error": "In our tests on 28 metals, its plasma frequencies missed the measured ones by 13% in the median and were mostly too high, most of all in the magnets Fe and FeSn, at 1.7 and 2.6 times the measured."}, "notes": ["BoltzTraP2 interpolated the bands from 2482 irreducible k-points. The sums over the Fermi surface are at 300 K, without spin–orbit coupling. The plasma frequency is Drude's, unscreened. All electrons are taken to have one mean free path λ, which isn't calculated. Correlations that make electrons heavier are left out."], "values": {"plasma_frequency_eV": 1.79, "rms_fermi_velocity_1e5_m_per_s": 2.23, "resistivity_times_mean_free_path_1e-16_ohm_m2": 39.2, "lowest_plasma_frequency_eV": 1.13, "highest_plasma_frequency_eV": 2.31, "resistivity_times_mean_free_path_along_best_axis_1e-16_ohm_m2": 24.9, "resistivity_times_mean_free_path_along_worst_axis_1e-16_ohm_m2": 76.9}, "structure": {"cell": {"a": 10.842, "b": 3.522, "c": 9.784, "beta": 112.65}, "sites": [["Pt", "4i", 0.3325, 0, 0.6666], ["Ir", "2a", 0, 0, 0], ["S", "4i", 0.008, 0, 0.2448], ["S", "4i", 0.3269, 0, 0.4193], ["S", "4i", 0.3427, 0, 0.914]], "relaxed_in": "r²SCAN+rVV10", "starting_structure": "a calculated one from the Alexandria database"}, "ground_state": {"method": "r²SCAN+rVV10", "program": "dft", "energy_above_hull_meV_per_atom": 83, "magnetic_order": "none"}, "notes_on_the_results": {"notes": ["The plasma frequency is 2.31 eV along b, 1.72 at 7° from the normal to the ab plane and 1.13 at 7° from a, with a root mean square of 1.79. On their own k-mesh, these sums have 0.47 states per eV and atom at the Fermi level.", "The resistivity times λ is 24.9 × 10⁻¹⁶ Ω m² along b, 42.9 at 9° from the normal to the ab plane and 76.9 at 9° from a, with a harmonic mean of 39.2."]}, "run_times": {"this_property": ["r²SCAN+rVV10 single point with band energies, 8 runs (9 atoms, 288 k-points): from 13 s (bands at 326 k-points) to 22 s (bands at 1,241 k-points) on 16 vCPUs (AMD EPYC), summing to 2.2 min.", "BoltzTraP2, band interpolation and Boltzmann transport, 4 runs (9 atoms, 4 bands): from 3 s (125 irreducible k-points) to 32 s (2,482 irreducible k-points) on 4 vCPUs (AMD EPYC), summing to 44 s.", "Together these used 38 vCPU-minutes."]}}